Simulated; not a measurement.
{"formula": "VPO4", "space_group": "Pnma", "property": "orbital make-up of the electronic states", "method": {"name": "r²SCAN+U (U = 1 eV on V), with Löwdin's projections of the states", "program": "our DFT code", "known_error": "In our tests on eleven compounds of Cr to Ni, VASP's U, which acts on other orbitals than our DFT code's, gave the d states 1 to 9 points more of the valence edge, in one made the lowest empty state another band's, and moved the d states' centre up by up to 0.4 eV and the anion's p down by up to 0.6 in the five where those were compared, while another choice of orbitals often changes a share by 10 to 60% of itself."}, "notes": ["Our DFT code projects the states on free atoms' orbitals, made orthogonal by Löwdin's method, and our own script averages over energy, so counts and shares are approximate.", "A shell's centre is the mean energy of the middle 80% of its filled states, over all its element's atoms, and its marks are the means around their 10% and 90% points. Its count includes its share of the bonds, so a formally empty shell has one too.", "What a shell has below the lowest energy that is counted, as in the 2s bands of N, O and F, is left out, so its count can be short.", "Energies are from the valence-band top, and states are counted down to −12 eV. A shell may have gaps between its marks, so its centre is a mean and needn't be a level. Weight in a distant band can pull a mark far out, and the centre too.", "The U lowers the filled states of the shell that it acts on and raises the empty ones, so these figures depend on its size.", "The shares of the highest filled and the lowest empty state are means over any states that are degenerate with them. Those within 0.3 eV can differ, since a flatter band nearby can outweigh that state.", "The rest of the states lies in shells that aren't named, such as most elements' outer s, or in no orbital, as between the atoms. Most metals' empty p shells aren't projected on, so their neighbours' counts and shares take in part of that weight.", "The remaining notes are on the crystal's structure and ground state.", "In our tests on oxides, the gap in r²SCAN with a U missed measured ones by 0.5 eV on average, and was about as often too wide as too narrow.", "r²SCAN+U can choose the wrong magnetic order, or give one to a crystal that really has none."], "caution": "The crystal's structure or ground state is in some doubt; see the notes after the results.", "structure": {"cell": {"a": 9.925, "b": 5.793, "c": 4.873}, "sites": [["V", "4c", 0.2321, 0.25, 0.0227], ["P", "4c", 0.4041, 0.25, 0.5899], ["O", "4c", 0.0538, 0.25, 0.8552], ["O", "4c", 0.3762, 0.25, 0.2855], ["O", "8d", 0.1692, 0.5451, 0.2396]], "relaxed_in": "r²SCAN+U (U = 1 eV on V)", "starting_structure": "a calculated one from the Alexandria database"}, "values": {"filled_shells": {"V 3d": {"electrons_per_atom": 3.1, "centre_eV": -2.36, "lower_mark_eV": -6.9, "upper_mark_eV": -0.2}, "P 3p": {"electrons_per_atom": 1.0, "centre_eV": -6.91, "lower_mark_eV": -7.7, "upper_mark_eV": -4.2}, "O 2p": {"electrons_per_atom": 5.0, "centre_eV": -4.69, "lower_mark_eV": -8.0, "upper_mark_eV": -2.4}}, "shares_within_0.3_eV_of_the_valence_band_top_percent": {"V 3d": 71, "O 2p": 26, "P 3p": 1, "the rest": 2}, "shares_within_0.3_eV_of_the_conduction_band_bottom_percent": {"V 3d": 84, "O 2p": 14, "P 3p": 1, "the rest": 2}, "shares_of_the_highest_filled_state_percent": {"V 3d": 69, "O 2p": 29, "P 3p": 1, "the rest": 2}, "shares_of_the_lowest_empty_state_percent": {"V 3d": 85, "O 2p": 11, "P 3p": 2, "the rest": 2}}, "ground_state": {"method": "r²SCAN+U", "program": "our DFT code", "energy_above_hull_meV_per_atom": 38, "magnetic_order": "antiferromagnetic"}, "notes_on_the_results": {"notes": ["The remaining notes are on the crystal's structure and ground state.", "The crystal lies 38 meV per atom above another structure of this formula, a measured one (COD 8103857) in space group Cmcm.", "The electrons with a U may settle in several states, and this is the lowest that a search found in this cell."]}, "run_times": {"this_property": ["Our DFT code, r²SCAN+U single point with density of states (24 atoms, 75 k-points, 720-point k-mesh for the density of states, spin-polarised): 2.4 min on 16 vCPUs (AMD EPYC)."]}}